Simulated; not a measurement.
{"formula": "DyPdSb", "space_group": "P6_3mc", "property": "Bader charges", "method": {"name": "r²SCAN, with Bader's analysis of the density", "program": "our DFT code", "known_error": "In our tests on ten compounds of lanthanides with 4f in the core, our DFT code's charge on the lanthanide was 0.03 to 0.08 e higher than VASP's, and no other element's differed by more."}, "notes": ["A Bader charge is not an oxidation state: in a salt it's usually smaller, and in an alloy it also counts how the atoms share the space.", "Our own script averages the atoms' charges, and gives any maximum of the density on a bond between two like atoms of a non-metal or metalloid to those atoms.", "Electrons between the atoms, as in an electride, count as an atom's unless the density has a maximum there.", "The values leave out spin–orbit coupling.", "The remaining notes are on the crystal's structure and ground state.", "A real form can lie above another if it is made at high pressure or temperature. DFT can also misrank two forms, as r²SCAN puts rutile above anatase, and hcp Co above bcc.", "Dy is calculated as trivalent, with its 4f electrons held in the core, so their moment and levels are left out. Its PAW file is pslibrary's, regenerated with an added f projector that was set by agreement with VASP.", "The ground state's values with spin–orbit coupling are our DFT code's without it, plus the changes that VASP finds in r²SCAN, since our DFT code can't add it with our PAW files that hold 4f electrons in the core."], "values": {"mean_charges_e": {"Dy": 1.62, "Pd": -0.89, "Sb": -0.73}, "mean_basin_volumes_Å3": {"Dy": 17.0, "Pd": 22.1, "Sb": 28.0}}, "structure": {"cell": {"a": 4.565, "c": 7.428}, "sites": [["Dy", "2a", 0, 0, 0], ["Pd", "2b", "1/3", "2/3", 0.162], ["Sb", "2b", "1/3", "2/3", 0.7724]], "relaxed_in": "r²SCAN", "starting_structure": "a calculated one from the Materials Project"}, "ground_state": {"method": "r²SCAN", "program": "our DFT code", "energy_above_hull_meV_per_atom": 62, "magnetic_order_without_4f_moments": "none"}, "notes_on_the_results": {"notes": ["The remaining notes are on the crystal's structure and ground state.", "The crystal lies 62 meV per atom above another structure of this formula, one from the Materials Project in space group F-43m."]}, "run_times": {"this_property": ["Our DFT code, r²SCAN single point with Bader charges (6 atoms, 847 k-points): 22 s on 4 vCPUs (AMD EPYC)."]}}